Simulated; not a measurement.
{"material": "amorphous SiO₂/largely crystalline HfO₂ with an oxide layer of 50% Ac and 50% Tl, at 3.6×10¹⁴ cations/cm²", "family": "thinner and thicker dipole layers between amorphous silica and largely crystalline hafnia", "design": {"dopant": "Ac", "codopant": "Tl", "share": 50, "cations": 4}, "added_cations_1e14_per_cm2": {"Ac": 1.81, "Tl": 1.81}, "method": "Learned potentials made this structure. NEP89 quenched the two films, and PET-MAD relaxed them, and then, with every mass set to 25 u, melted the middle of the stack at 5000 K, held it at 3200 K for 4.5 ps, cooled it to 1400 K in 9 ps and then to 100 K, and relaxed it. r²SCAN at 500 eV (PAW, Γ point, dipole correction) then relaxed it for up to 12 steps, towards 0.12 eV/Å. Atoms tagged 0 stayed where the potentials put them, and those tagged 2 moved as one body. The undoped stacks' and crystalline oxides' values were calculated beforehand in the DFT code, with the same PAW files. A threshold shift is the vacuum step of a blank, which is the same stack with a layer of HfO₂, less this stack's. The blank's layer has as many cations as this one. What HSE06 adds to the blank is taken from a blank with eight. No cell was tested for whether bonds still join the silica to the hafnia.", "check_against_measurements": "At this dose the method failed its check. With La, Al and Y, mean shifts from the blank were 0.165 V off, where predicting no shift gives 0.166, though the three came out in the measured order. From the stack with no layer, which wasn't the check's zero, they were 0.05 V off. The measured values were interpolated or scaled from other doses, and the other elements and quantities are unchecked at this one. No measured shift was compared for Ac. No measured shift was compared for Tl.", "limits": "There is no silicon channel, gate metal or fixed charge, and the layer was put at the interface by hand. The potentials have no explicit long-range electrostatics. PET-MAD's energies favour large dipoles more than r²SCAN's do, so it probably exaggerates differences between layers. The slab's free faces can set its gap. The melt's height is fixed by an assumed volume for each oxide, which the added thickness mostly repeats.", "note": "This is one small glass. Its step scatters from glass to glass by 0.6 to 1.2 V, depending on the layer, so only the mean of many is a prediction. A state's shares are as the DFT code divides it among the atoms, and another division would give other shares.", "zero_of_the_shifts": "The blank only adds HfO₂ to HfO₂, which should shift nothing, yet its vacuum step lies 0.21 ± 0.05 V from that of the stack with no layer, for an unknown cause. So the zero of these shifts is unsure by about that much, and those from the blank were mostly more negative than the measured ones.", "threshold_shift_of_all_cells_V": {"mean": -0.551, "standard_error": 0.073, "cells": 127, "mean_from_the_stack_with_no_layer": -0.332}, "r2SCAN": {"vacuum_step_hafnia_less_silica_eV": -1.268, "slab_gap_eV": 3.628, "highest_filled_state_shares": {"O": 0.67, "Si": 0.01, "Hf": 0.04, "Ac": 0.01, "Tl": 0.28}, "lowest_empty_state_shares": {"O": 0.35, "Si": 0.0, "Hf": 0.41, "Ac": 0.0, "Tl": 0.24}, "threshold_shift_V": -0.979, "largest_force_left_eV_per_angstrom": 0.119, "dopants": {"Ac": {"effective_coordination_number": 5.24, "oxygen_bond_angstrom": 2.471, "share_of_its_oxygens_on_Si": 0.55, "share_of_its_oxygens_on_Hf": 0.64}, "Tl": {"effective_coordination_number": 4.28, "oxygen_bond_angstrom": 2.678, "share_of_its_oxygens_on_Si": 0.5, "share_of_its_oxygens_on_Hf": 0.7}}, "Si_O_Si_bridges": 41, "oxygens_on_one_Si": 14, "O_O_bonds": 0}, "structure_from_the_learned_potentials": {"cell_angstrom": [10.5, 10.5, 28.0], "elements": "O O O O Si Si O Si Si Si Si O O Si O O O O Si O O O Si O O O Si Si O Si Si Si Si O O O O Si O O O Si O Si O O O O Si O O O O O O Si Si O Si O O O O O Si O O O O Si O O Hf O O O O O O O O O O O O O O Hf O Hf O Hf O O Hf O O O O O Hf Hf O Hf O O O O O Hf O Hf Hf Hf O Hf O Hf O Hf O O O O O O Hf Hf Hf O Hf O O O Hf Hf Hf O O O O Hf Hf O Ac O Tl O O Ac Tl O", "tags": "11100110101111110100100100100100010101110111101110000011010011101010010111211112112221122211221212112121222222211222121212121112221211212112111211111111", "positions_angstrom": [[0.112, 1.488, 10.56], [10.495, 7.097, 13.353], [1.602, 3.6, 10.806], [1.158, 9.436, 7.254], [10.282, 9.322, 8.061], [7.305, 6.674, 12.159], [1.498, 1.754, 12.823], [3.871, 9.848, 6.569], [0.7, 2.549, 11.664], [7.702, 5.45, 6.52], [4.033, 0.102, 9.446], [1.938, 5.467, 12.9], [0.864, 6.196, 10.735], [8.077, 9.433, 12.592], [3.959, 7.378, 10.55], [7.395, 3.158, 12.932], [6.388, 6.367, 6.321], [3.654, 0.383, 16.993], [8.786, 3.986, 8.913], [4.925, 8.612, 6.399], [10.277, 4.518, 9.112], [4.45, 1.598, 8.89], [5.206, 7.167, 7.082], [3.192, 0.849, 14.594], [5.641, 7.363, 8.647], [8.546, 9.056, 5.481], [3.274, 8.617, 11.276], [4.771, 2.083, 7.377], [7.656, 3.997, 5.786], [1.156, 4.838, 9.852], [1.164, 9.407, 5.643], [3.706, 4.853, 7.977], [9.131, 0.048, 5.884], [4.705, 5.038, 9.271], [3.899, 6.18, 7.041], [8.141, 3.625, 10.352], [9.299, 10.493, 7.513], [8.435, 3.867, 11.954], [6.56, 9.977, 12.816], [4.926, 9.329, 15.183], [9.624, 7.906, 7.6], [10.14, 10.476, 10.908], [2.071, 8.035, 12.17], [4.44, 0.316, 15.482], [5.317, 10.138, 10.373], [0.422, 7.996, 5.234], [2.822, 9.983, 10.446], [6.249, 6.192, 11.02], [5.165, 6.472, 9.89], [3.931, 3.467, 7.145], [6.352, 2.299, 7.245], [4.395, 0.877, 6.334], [0.125, 0.099, 5.177], [2.744, 9.601, 5.384], [8.78, 9.214, 14.057], [2.504, 5.374, 14.413], [9.46, 7.758, 5.964], [8.629, 0.014, 11.502], [7.792, 2.586, 6.591], [8.871, 6.288, 5.744], [8.372, 5.472, 12.26], [4.026, 9.443, 12.516], [8.071, 8.034, 11.753], [8.246, 1.367, 5.601], [5.284, 10.492, 11.996], [8.867, 2.793, 7.802], [9.952, 3.38, 12.306], [2.251, 5.004, 8.676], [7.91, 5.144, 8.126], [1.113, 6.686, 12.263], [3.472, 9.816, 8.157], [10.376, 9.486, 9.647], [10.175, 8.095, 15.016], [2.998, 3.846, 14.528], [1.561, 9.502, 22.82], [8.46, 6.124, 19.113], [1.427, 5.794, 15.544], [3.733, 6.424, 14.46], [5.528, 1.507, 15.44], [6.803, 6.003, 22.823], [0.472, 6.137, 18.861], [3.256, 6.02, 19.205], [1.875, 7.751, 21.003], [9.618, 9.506, 22.77], [9.615, 6.01, 22.778], [5.7, 9.64, 18.718], [0.841, 4.016, 17.64], [5.656, 0.754, 22.392], [4.405, 4.261, 20.81], [8.247, 6.007, 21.301], [5.776, 5.859, 18.638], [4.681, 0.86, 18.784], [4.405, 0.754, 20.805], [7.131, 4.256, 21.007], [7.281, 6.04, 17.234], [7.13, 0.755, 21.007], [0.691, 7.944, 16.981], [4.361, 6.014, 22.768], [0.6, 9.365, 19.064], [6.183, 5.474, 15.682], [5.659, 4.255, 22.395], [1.98, 10.337, 13.282], [7.129, 7.755, 21.01], [4.726, 7.804, 18.638], [1.878, 0.754, 21.003], [9.658, 0.755, 20.817], [9.617, 2.505, 22.772], [6.804, 9.505, 22.823], [1.876, 4.257, 20.997], [2.993, 9.503, 21.287], [4.362, 9.506, 22.76], [9.871, 0.546, 18.805], [5.35, 7.274, 15.073], [0.413, 0.753, 22.398], [9.657, 4.257, 20.818], [5.655, 7.754, 22.396], [8.58, 9.53, 19.057], [0.413, 4.254, 22.399], [1.15, 9.456, 14.87], [0.411, 7.752, 22.401], [3.21, 9.517, 19.168], [1.56, 6.0, 22.821], [6.062, 7.754, 16.977], [1.56, 2.507, 22.814], [6.478, 7.03, 13.489], [0.732, 0.688, 17.312], [4.582, 4.179, 18.732], [2.996, 6.005, 21.29], [8.245, 9.505, 21.299], [4.363, 2.506, 22.759], [9.71, 4.36, 18.657], [6.804, 2.505, 22.819], [5.712, 2.522, 18.437], [3.216, 2.442, 19.131], [8.248, 2.505, 21.298], [1.964, 9.452, 17.565], [2.994, 2.506, 21.285], [3.452, 4.496, 17.144], [9.066, 2.41, 19.039], [9.658, 7.752, 20.817], [3.25, 7.741, 17.239], [1.988, 5.972, 17.53], [9.798, 7.756, 18.6], [4.405, 7.753, 20.807], [5.202, 3.204, 13.763], [0.446, 9.911, 12.158], [7.282, 9.904, 16.787], [8.482, 4.417, 17.095], [8.796, 7.448, 16.676], [2.174, 2.553, 16.424], [8.435, 2.578, 15.51], [4.832, 1.473, 12.257]]}, "structure_after_r2SCAN": {"cell_angstrom": [10.5, 10.5, 28.0], "elements": "O O O O Si Si O Si Si Si Si O O Si O O O O Si O O O Si O O O Si Si O Si Si Si Si O O O O Si O O O Si O Si O O O O Si O O O O O O Si Si O Si O O O O O Si O O O O Si O O Hf O O O O O O O O O O O O O O Hf O Hf O Hf O O Hf O O O O O Hf Hf O Hf O O O O O Hf O Hf Hf Hf O Hf O Hf O Hf O O O O O O Hf Hf Hf O Hf O O O Hf Hf Hf O O O O Hf Hf O Ac O Tl O O Ac Tl O", "tags": "11100110101111110100100100100100010101110111101110000011010011101010010111211112112221122211221212112121222222211222121212121112221211212112111211111111", "positions_angstrom": [[0.23, 1.452, 10.527], [10.574, 7.028, 13.326], [1.688, 3.583, 10.77], [1.158, 9.436, 7.254], [10.282, 9.322, 8.061], [7.471, 6.669, 12.066], [1.587, 1.705, 12.798], [3.871, 9.848, 6.569], [0.822, 2.508, 11.629], [7.702, 5.45, 6.52], [4.07, 0.091, 9.445], [2.039, 5.424, 12.832], [0.923, 6.2, 10.718], [8.198, 9.392, 12.566], [4.029, 7.328, 10.582], [7.615, 3.186, 13.016], [6.388, 6.367, 6.321], [3.8, 0.209, 16.937], [8.786, 3.986, 8.913], [4.925, 8.612, 6.399], [10.273, 4.511, 9.158], [4.45, 1.598, 8.89], [5.206, 7.167, 7.082], [3.388, 0.744, 14.536], [5.641, 7.363, 8.647], [8.546, 9.056, 5.481], [3.364, 8.589, 11.279], [4.771, 2.083, 7.377], [7.656, 3.997, 5.786], [1.178, 4.828, 9.858], [1.164, 9.407, 5.643], [3.706, 4.853, 7.977], [9.131, 0.048, 5.884], [4.735, 5.024, 9.256], [3.899, 6.18, 7.041], [8.155, 3.554, 10.341], [9.299, 10.493, 7.513], [8.551, 3.85, 11.907], [6.659, 9.87, 12.767], [5.05, 9.151, 15.111], [9.624, 7.906, 7.6], [10.232, 10.457, 10.909], [2.177, 8.006, 12.199], [4.597, 0.141, 15.438], [5.377, 10.146, 10.342], [0.422, 7.996, 5.234], [2.883, 9.952, 10.455], [6.365, 6.203, 10.964], [5.222, 6.445, 9.888], [3.931, 3.467, 7.145], [6.352, 2.299, 7.245], [4.395, 0.877, 6.334], [0.125, 0.099, 5.177], [2.744, 9.601, 5.384], [8.91, 9.154, 14.023], [2.672, 5.25, 14.306], [9.46, 7.758, 5.964], [8.738, 0.039, 11.538], [7.792, 2.586, 6.591], [8.871, 6.288, 5.744], [8.533, 5.461, 12.114], [4.137, 9.431, 12.485], [8.231, 8.031, 11.66], [8.246, 1.367, 5.601], [5.404, 10.482, 11.978], [8.867, 2.793, 7.802], [10.07, 3.357, 12.251], [2.251, 5.004, 8.676], [7.91, 5.144, 8.126], [1.207, 6.658, 12.247], [3.472, 9.816, 8.157], [10.396, 9.467, 9.641], [10.313, 8.021, 14.992], [3.063, 3.697, 14.425], [1.823, 9.355, 22.738], [8.681, 5.976, 19.024], [1.667, 5.77, 15.457], [4.013, 6.156, 14.286], [5.729, 1.278, 15.52], [7.066, 5.857, 22.741], [0.696, 6.007, 18.786], [3.488, 5.866, 19.123], [2.138, 7.605, 20.922], [9.881, 9.36, 22.689], [9.877, 5.864, 22.696], [5.925, 9.517, 18.585], [1.038, 3.922, 17.52], [5.918, 0.607, 22.31], [4.668, 4.114, 20.728], [8.51, 5.86, 21.219], [6.006, 5.701, 18.535], [4.907, 0.725, 18.69], [4.668, 0.607, 20.724], [7.394, 4.109, 20.926], [7.503, 5.895, 17.132], [7.392, 0.608, 20.925], [0.88, 7.843, 16.923], [4.624, 5.867, 22.687], [0.812, 9.238, 19.026], [6.399, 5.324, 15.579], [5.922, 4.109, 22.313], [2.098, 10.289, 13.255], [7.392, 7.609, 20.928], [4.955, 7.676, 18.536], [2.141, 0.607, 20.921], [9.92, 0.609, 20.735], [9.88, 2.358, 22.69], [7.067, 9.359, 22.741], [2.138, 4.111, 20.916], [3.256, 9.356, 21.205], [4.625, 9.36, 22.678], [10.057, 0.403, 18.726], [5.533, 7.125, 14.995], [0.675, 0.607, 22.316], [9.919, 4.111, 20.736], [5.918, 7.608, 22.314], [8.788, 9.375, 18.991], [0.676, 4.108, 22.317], [1.281, 9.395, 14.828], [0.673, 7.606, 22.32], [3.449, 9.354, 19.099], [1.822, 5.854, 22.74], [6.273, 7.606, 16.879], [1.823, 2.361, 22.733], [6.721, 6.993, 13.446], [0.929, 0.543, 17.262], [4.807, 4.04, 18.648], [3.258, 5.859, 21.208], [8.508, 9.359, 21.218], [4.625, 2.36, 22.678], [9.912, 4.224, 18.553], [7.066, 2.358, 22.737], [5.941, 2.388, 18.393], [3.443, 2.302, 19.047], [8.51, 2.358, 21.216], [2.16, 9.316, 17.521], [3.257, 2.36, 21.203], [3.684, 4.362, 17.046], [9.28, 2.279, 18.984], [9.92, 7.606, 20.735], [3.466, 7.592, 17.156], [2.209, 5.822, 17.456], [10.017, 7.62, 18.535], [4.667, 7.607, 20.726], [5.427, 3.145, 13.976], [0.557, 9.862, 12.126], [7.508, 9.853, 16.634], [8.724, 4.29, 16.965], [8.994, 7.323, 16.591], [2.364, 2.388, 16.381], [9.196, 2.701, 14.994], [5.045, 1.474, 12.296]]}, "run_times": ["melt and quench of 2 cells with the learned potential PET-MAD, 64 runs (152 atoms): 2,760 to 8,044 s each on 4 vCPUs (AMD EPYC).", "r²SCAN relaxation, 127 runs (152 atoms): 263 to 1,882 s each on 16 vCPUs (AMD EPYC, Intel Xeon).", "HSE06 single point, 4 runs (152 atoms): 665 to 1,235 s each on 16 vCPUs (AMD EPYC, Intel Xeon)."]}